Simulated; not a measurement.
{"property": "binding energies and charge levels of a defect pair", "host": "bulk 2H-MoS₂", "formula": "MoS2", "space_group": "P6_3/mmc", "defect": "Ti on a site of Mo next to an interstitial H", "symbol": "Ti_Mo–H_i", "method": "The defects' values and the gaps are calculated by DFT, and not measured. The main ones are the hybrid HSE06's, with r²SCAN's beside them where those were obtained. The program is the DFT code (and for some runs version 0.2.0), a plane-wave PAW code, at 420 eV, with one mean-value k-point in each supercell. In every functional the cell is held at the measured lattice, and the host's sites and the distances between them are r²SCAN's. At each charge r²SCAN relaxed many starts in the small cell (sites, bonds made or broken, spins and random moves), and the best of those in the main cell. HSE06 then relaxed the best few at the charges that might be stable, with further starts where a carrier might settle on one atom. Charged cells have Kumagai and Oba's correction (Phys. Rev. B 89, 195205), by our own code, with the static permittivity. Band edges are the perfect crystal's in the same functional, a hybrid's from a coarse mesh plus r²SCAN's change to a fine one, and they aren't shifted to the measured gap. A hybrid's band edges have the atoms where its own relaxed perfect supercell has them. As a check of the size, r²SCAN's lowest structures were relaxed again in the large cell. There is no spin–orbit coupling, dispersion term or vibrational energy. Each run's spin is collinear and fixed. Open shells with no net spin were tried only on dangling bonds in a covalent crystal, or where some moments had turned over by themselves. Holes on separate anions were mostly tried only with parallel spins, so their net spin is undecided.", "known_error": "Against 60 measured levels of pairs, most of them in Si and none a deep one in an oxide, this method's HSE06 missed by 0.09 eV on average and by at most 0.42, so close levels or spins may be in the wrong order, and 14 of the 60 came out metastable or at or beyond a band's edge. Against 18 measured binding energies HSE06 missed by 0.21 eV on average and by at most 0.74, nearly always binding too strongly. Other functionals' values weren't checked against measurements. Levels in wide-gap oxides and nitrides are probably less sure, since they move with the share of exact exchange. The large cell moved about 95% of r²SCAN's levels and bindings by 0.09 eV or less, though it tends to move a layered host's further. Searching 61 defects again, with three times the random moves, found a lower state in HSE06 for 5 of them, by 0.2 to 0.5 eV, and at 7 of 183 stable charges.", "definitions": "The two parts are nearest neighbours of their kinds of site, and an interstitial lies beside its partner or on an atom beside it. A binding energy is the separate parts' energy less the pair's, so it's positive where they attract. At a fixed charge the parts share it in the cheapest way that their counted states allow, which may leave a hole (h⁺) or an electron (e⁻) to the crystal. At a given Fermi level each has its own stable charge, and electrons come and go at that level. A neutral defect is the lowest of its neutral state and its charged ones with their carriers given to the crystal, at the band's edge or self-trapped. Each charge has the lowest sites, shape and spin that were found for it, so a level may join states on unlike sites. Levels are thermodynamic. Stable charges, structures and unlabelled values are HSE06's. A level at or just beyond an edge is of a localised state, and may lie inside the real gap, above all where HSE06's is too narrow. Another functional's values are for the same charges, from its own valence band, and may lie outside its own gap. They're left out where no such state was obtained in it, or its lowest isn't counted. A state isn't counted if a carrier has over 30% of its weight spread on the far half of the atoms, so shallow, hydrogen-like levels are missing, and such a donor or acceptor shows as charged across the gap. Nor is one in which the host breaks down at an extreme charge, by joining its anions with more holes than the parts bring or by further atoms leaving their sites, though most that have a milder charge's shape do count, as do most pairs with v_O at +2. Such states weren't searched in full. A state's energy is its cell's less the perfect cell's, with its electrons exchanged at the valence band's top and no reservoir for its atoms. Its nearest atoms are in Å from its middle. An atom's moment is the spin in its share of the cell, which can be a neighbour's dangling bond's. A small v is a vacancy.", "notes_with_values_in_HSE06_unless_they_name_another_method": [], "band_gap_eV": {"HSE06": 1.33, "r2SCAN": 1.0}, "binding_energies": {"at_fixed_charge": [{"reaction": "Ti_Mo(-1) + H_i(+1) → Ti_Mo–H_i(0)", "binding_eV": {"HSE06": 0.71}}, {"reaction": "Ti_Mo(-2) + H_i(+1) → Ti_Mo–H_i(-1)", "binding_eV": {"HSE06": 1.14, "r2SCAN": 1.18, "r2SCAN_in_the_large_cell": 1.11}}], "by_fermi_level_in_HSE06": [{"fermi_level": "the valence band's top", "reaction": "Ti_Mo(0) + H_i(+1) + e⁻ → Ti_Mo–H_i(0)", "binding_eV": {"HSE06": 0.58}}, {"fermi_level": "mid-gap", "reaction": "Ti_Mo(-2) + H_i(+1) → Ti_Mo–H_i(-1)", "binding_eV": {"HSE06": 1.14}}, {"fermi_level": "the conduction band's bottom", "reaction": "Ti_Mo(-2) + H_i(-1) → Ti_Mo–H_i(-1) + 2 e⁻", "binding_eV": {"HSE06": 0.53}}], "between_neutral_defects_in_HSE06": {"binding_eV": {"HSE06": 1.48}, "with_their_carriers_in_the_crystal": []}}, "stable_charges_in_HSE06": [0, -1], "charge_transition_levels": [{"transition": "(0/-1)", "above_valence_band_eV": {"HSE06": 0.14}, "below_conduction_band_in_HSE06_eV": 1.19}], "parts_alone": {"Ti_Mo": {"stable_charges_in_HSE06": [0, -1, -2], "charge_transition_levels": [{"transition": "(0/-1)", "above_valence_band_eV": {"HSE06": 0.13, "r2SCAN": 0.08, "r2SCAN_in_the_large_cell": 0.09}, "below_conduction_band_in_HSE06_eV": 1.2}, {"transition": "(-1/-2)", "above_valence_band_eV": {"HSE06": 0.57, "r2SCAN": 0.44, "r2SCAN_in_the_large_cell": 0.39}, "below_conduction_band_in_HSE06_eV": 0.76}]}, "H_i": {"stable_charges_in_HSE06": [1, 0, -1], "charge_transition_levels": [{"transition": "(+1/0)", "above_valence_band_eV": {"HSE06": 0.9, "r2SCAN": 0.66, "r2SCAN_in_the_large_cell": 0.66}, "below_conduction_band_in_HSE06_eV": 0.42}, {"transition": "(0/-1)", "above_valence_band_eV": {"HSE06": 1.15, "r2SCAN": 0.85, "r2SCAN_in_the_large_cell": 0.83}, "below_conduction_band_in_HSE06_eV": 0.18}]}}, "states": [{"method": "HSE06", "charge": 0, "stable_for_fermi_levels_eV": [0.0, 0.14], "net_spin_μB": 1, "structure": "One H lies between the sites, with 1 S at 1.35 Å. One Ti lies on a 6-fold site of Mo, with 6 S at 2.38 to 2.40 Å. Those two atoms are 3.51 Å apart. No atom near it has a moment of 0.1 μB.", "energy_eV": {"HSE06": 2442.779}, "of_which_Kumagai_Oba_correction_eV": 0, "nearest_atoms": ["H 0.00 1.08 1.38", "Ti 0.00 -1.08 -1.38", "S 0.00 0.84 0.05", "S 1.61 -1.94 -2.90", "S -1.61 -1.94 -2.90", "S 1.61 -1.94 0.16", "S -1.61 -1.94 0.16", "S 0.00 0.84 -2.83", "S -1.58 1.73 3.27", "S 1.59 1.73 3.27", "S 0.00 -1.02 3.27", "Mo 1.61 -3.77 -1.37", "Mo -1.61 -3.77 -1.37", "Mo 3.19 -1.00 -1.37", "Mo -3.19 -1.01 -1.37", "S -1.60 3.61 0.17", "S 1.60 3.61 0.17", "Mo 1.64 1.80 -1.37", "Mo -1.64 1.80 -1.37"], "next_state_found": {"method": "HSE06", "higher_by_eV": {"HSE06": 0.03}, "net_spin_μB": 1, "structure": "One H lies between the sites, with 2 Mo at 1.82 to 1.83 Å and 1 Ti at 1.90 Å. One Ti lies on a 6-fold site of Mo, with 1 H at 1.90 Å and 6 S at 2.39 to 2.42 Å. Those two atoms are 1.90 Å apart. Its largest moments, in μB, are 0.17 on Mo and 0.17 on Mo."}}, {"method": "HSE06", "charge": -1, "stable_for_fermi_levels_eV": [0.14, 1.33], "net_spin_μB": 0, "structure": "One H lies between the sites, with 1 S at 1.35 Å. One Ti lies on a 6-fold site of Mo, with 6 S at 2.38 to 2.41 Å. Those two atoms are 3.51 Å apart.", "energy_eV": {"HSE06": 2442.921}, "of_which_Kumagai_Oba_correction_eV": 0.174, "nearest_atoms": ["H 0.00 1.08 1.38", "Ti 0.00 -1.08 -1.38", "S 0.00 0.83 0.05", "S -1.60 -1.94 -2.91", "S 1.61 -1.94 -2.91", "S 1.61 -1.94 0.17", "S -1.60 -1.94 0.17", "S 0.00 0.82 -2.85", "S -1.58 1.73 3.27", "S 1.59 1.73 3.27", "S 0.01 -1.02 3.27", "Mo 1.60 -3.77 -1.37", "Mo -1.60 -3.77 -1.37", "Mo -3.19 -1.00 -1.37", "Mo 3.19 -1.00 -1.37", "S -1.59 3.60 0.17", "S 1.60 3.60 0.17", "Mo -1.64 1.79 -1.37", "Mo 1.64 1.79 -1.37"], "next_state_found": {"method": "HSE06", "higher_by_eV": {"HSE06": 0.17}, "net_spin_μB": 0, "structure": "One Ti lies on a 6-fold site of Mo, with 1 H at 1.95 Å and 6 S at 2.38 to 2.60 Å. One H lies between the sites, with 1 S at 1.43 Å. Those two atoms are 1.95 Å apart."}}, {"method": "HSE06", "charge": -3, "stable_for_fermi_levels_eV": null, "net_spin_μB": 0, "structure": "One H lies between the sites, with 1 S at 1.42 Å. One Ti lies on a 6-fold site of Mo, with 6 S at 2.38 to 2.46 Å and 1 H at 3.08 Å. Those two atoms are 3.08 Å apart.", "energy_eV": {"HSE06": 2446.891}, "of_which_Kumagai_Oba_correction_eV": 1.238}], "search": {"charges_tried": [-3, -2, -1, 0, 1, 2, 3], "r2SCAN_relaxations_in_the_small_cell": 360, "r2SCAN_relaxations_in_the_main_cell": 27, "HSE06_relaxations": 11}, "host_crystal": {"lattice": "measured (Physical Review B 65, 0921051, 2002), with the atoms relaxed in r²SCAN", "primitive_cell_Å": ["3.1690 0.0000 0.0000", "-1.5845 2.7444 0.0000", "0.0000 0.0000 12.3240"], "atoms_Å": ["Mo 0.0000 1.8296 3.0810", "Mo 1.5845 0.9148 9.2430", "S 0.0000 1.8296 7.6898", "S 1.5845 0.9148 4.6342", "S 1.5845 0.9148 1.5278", "S 0.0000 1.8296 10.7962"], "static_permittivity_in_r2SCAN_xx_yy_zz": [14.9, 14.9, 6.0], "supercells": {"small": {"atoms": 72, "nearest_image_Å": 11}, "main": {"atoms": 120, "nearest_image_Å": 12.7, "matrix": [[4, 0, 0], [0, -1, -1], [3, 5, 0]], "k_point": [0.23, 0.27, 0.25]}, "large": {"atoms": 240, "nearest_image_Å": 17.6}}}, "run_times": ["search of many r²SCAN relaxations, four at a time, in the small cell, 11 runs (72 to 73 atoms): 1,108 to 2,030 s each on 16 vCPUs (AMD EPYC).", "r²SCAN relaxation, in the main cell, 28 runs: 49 to 274 s each on 8 vCPUs (AMD EPYC, Intel Xeon).", "HSE06 band edges, in the primitive cell (6 atoms): 14 s on 32 vCPUs (AMD EPYC).", "r²SCAN band edges, in the primitive cell, 2 runs (6 atoms): 10 s each on 32 vCPUs (AMD EPYC).", "HSE06 relaxation, in the main cell, 12 runs: 6 to 12 s each on one H100.", "r²SCAN relaxation, in the large cell: 50 s on 32 vCPUs (AMD EPYC).", "r²SCAN relaxation, in the large cell, 3 runs: 5 to 8 s each on one H100.", "HSE06 band edges, in the primitive cell (6 atoms): 107 s on 16 vCPUs (Intel Xeon)."]}